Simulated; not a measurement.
{"formula": "CaRh6Ge4", "space_group": "P-6m2", "property": "electric field gradients and quadrupole couplings", "method": {"name": "r²SCAN", "program": "dft", "known_error": "In our tests on 74 crystals, 83 quadrupole couplings of various elements lay typically 10% from the measured ones, and within 25% four times in five, though small ones can be far off."}, "notes": ["The gradients are for atoms at rest. Vzz is the tensor's principal value of largest size. A coupling is the size of eQVzz/h, for the isotope's tabulated quadrupole moment Q (Stone, IAEA, INDC(NDS)-0833, 2021). A site's number counts its element's sites in the structure's order."], "structure": {"cell": {"a": 7.165, "c": 3.814}, "sites": [["Ca", "1a", 0, 0, 0], ["Rh", "3j", 0.5337, 0.4663, 0], ["Rh", "3k", 0.2001, 0.7999, 0.5], ["Ge", "1c", "1/3", "2/3", 0], ["Ge", "3k", 0.803, 0.197, 0.5]], "relaxed_in": "r²SCAN", "starting_structure": "a calculated one from the Open Quantum Materials Database"}, "values": {"sites": {"Ca": {"Vzz_1e21_V_per_m2": -1.27, "asymmetry": 0.0, "Vzz_axis": "along c", "isotope": "43Ca", "quadrupole_coupling_size_MHz": 1.26, "highest_NQR_line_MHz": 0.269}, "Rh1": {"Vzz_1e21_V_per_m2": 4.49, "asymmetry": 0.64}, "Rh2": {"Vzz_1e21_V_per_m2": -4.89, "asymmetry": 0.8}, "Ge1": {"Vzz_1e21_V_per_m2": 2.3, "asymmetry": 0.0, "isotope": "73Ge", "quadrupole_coupling_size_MHz": 10.9, "highest_NQR_line_MHz": 1.82}, "Ge2": {"Vzz_1e21_V_per_m2": 8.21, "asymmetry": 0.48, "isotope": "73Ge", "quadrupole_coupling_size_MHz": 38.9, "highest_NQR_line_MHz": 6.37}}}, "ground_state": {"method": "r²SCAN", "program": "dft", "energy_above_hull_meV_per_atom": 0, "magnetic_order": "none"}, "notes_on_the_results": {"notes": ["At Rh1, Rh2, Ge1 and Ge2, a coarser mesh of k-points may change the gradient by up to a quarter, or by 0.04 × 10²¹ V/m² where it is small."]}, "run_times": {"this_property": ["r²SCAN single point with electric field gradients, 2 runs (11 atoms): 33 s (637 k-points) and 57 s (1,377 k-points) on 4 vCPUs (Intel Xeon)."]}}